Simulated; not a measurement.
{"formula": "KLi6ZrO6", "space_group": "R-3m", "property": "electric field gradients and quadrupole couplings", "method": {"name": "r²SCAN", "program": "dft", "known_error": "In our tests on 74 crystals, none a known magnet or with a U, 83 quadrupole couplings lay typically 10% from the measured ones, but small ones can be far off, and in four salts with nearly degenerate d orbitals Fe's Mössbauer splittings were mostly 1.6 to 3 times too large."}, "notes": ["The gradients are for atoms at rest. Vzz is the tensor's principal value of largest size. A coupling is the size of eQVzz/h, for the isotope's tabulated quadrupole moment Q (Stone, IAEA, INDC(NDS)-0833, 2021).", "The gradients are those of the magnetic state, whose order, uneven filling of the orbitals or slight distortion can give a site a gradient or an asymmetry that the structure's symmetry forbids. Where it makes a site's atoms differ, the largest is given. An NQR line leaves out the hyperfine field of that order, which would split it."], "caution": "Some of these results are doubtful; see the notes after them.", "structure": {"cell": {"a": 8.342, "c": 7.274}, "sites": [["K", "3a", 0, 0, 0], ["Li", "18g", 0.3453, 0, 0.5], ["Zr", "3b", 0, 0, 0.5], ["O", "18h", 0.1245, 0.8755, 0.653]], "relaxed_in": "r²SCAN", "starting_structure": "a calculated one from the Open Quantum Materials Database"}, "values": {"sites": {"K": {"Vzz_1e21_V_per_m2": -0.17, "asymmetry": 0.0, "isotope": "39K", "quadrupole_coupling_size_MHz": 0.241, "highest_NQR_line_MHz": 0.121}, "Li": {"Vzz_1e21_V_per_m2": 0.22, "asymmetry": 0.26, "Vzz_axis": "at right angles to c", "isotope": "7Li", "quadrupole_coupling_size_MHz": 0.216, "highest_NQR_line_MHz": 0.109}, "Zr": {"Vzz_1e21_V_per_m2": 8.12, "asymmetry": 0.0, "isotope": "91Zr", "quadrupole_coupling_size_MHz": 34.6, "highest_NQR_line_MHz": 10.4}, "O": {"Vzz_1e21_V_per_m2": 1.2, "asymmetry": 0.32, "isotope": "17O", "quadrupole_coupling_size_MHz": 0.74, "highest_NQR_line_MHz": 0.218}}}, "ground_state": {"method": "r²SCAN", "program": "dft", "energy_above_hull_meV_per_atom": 50, "magnetic_order": "ferromagnetic"}, "notes_on_the_results": {"notes": ["At K, Zr and O, a coarser mesh of k-points may change the gradient by up to a quarter, or by 0.04 × 10²¹ V/m² where it is small.", "The remaining notes are on the crystal's structure and ground state.", "DFT often gives a metal weak moments that the real one lacks, so this one's may not be real.", "The ground state's Fermi level lies about 0.3 eV below a gap of about 5.1 eV, with 1 hole between them for every 14 atoms. The crystal's carriers and moments are those of holes in its anions' p bands. A functional without exact exchange spreads such holes too far, and so can a hybrid on the same symmetric structure. A real crystal would probably trap them, on single anions or in bonds between two, and not be a magnetic metal."]}, "run_times": {"this_property": ["r²SCAN single point with electric field gradients, 2 runs (14 atoms, spin-polarised): 25 s (9×9×9 k-mesh) and 34 s (1,408 k-points) on 16 vCPUs (Intel Xeon)."]}}